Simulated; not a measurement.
{"formula": "Sr3AlSb3", "space_group": "Pnma", "property": "Bader charges", "method": {"name": "r²SCAN+rVV10, with Bader's analysis of the density", "program": "our DFT code", "known_error": "In our tests on over 100 crystals, our DFT code's and VASP's mean charges of an element differed by 0.01 e in the median, and by about 0.3 e at most, in perchlorates, where our DFT code's match a calculation with all the electrons."}, "notes": ["Sites are numbered by element in the order of the structure's list, and are given only where an element's atoms differ by 0.05 e or more.", "A Bader charge is not an oxidation state: in a salt it's usually smaller, and in an alloy it also counts how the atoms share the space.", "Our own script averages the atoms' charges, and gives any maximum of the density on a bond between two like atoms of a non-metal or metalloid to those atoms.", "The values leave out spin–orbit coupling.", "The remaining notes are on the crystal's structure and ground state.", "Without spin–orbit coupling, a narrow gap in r²SCAN+rVV10 of a compound of Sb, Te, Hg or Tl can be too wide as well as too narrow.", "With spin–orbit coupling a gap in r²SCAN+rVV10 is usually too narrow, so it needn't be nearer the real one than the gap without."], "caution": "The crystal's structure or ground state is in some doubt; see the notes after the results.", "values": {"mean_charges_e": {"Sr": 1.4, "Al": 1.48, "Sb": -1.9}, "charges_of_unlike_sites_e": {"Sr1": 1.41, "Sr2": 1.37, "Sr3": 1.42}, "mean_basin_volumes_Å3": {"Sr": 21.3, "Al": 12.4, "Sb": 52.3}}, "structure": {"cell": {"a": 13.489, "b": 4.672, "c": 14.79}, "sites": [["Sr", "4c", 0.065, 0.25, 0.1085], ["Sr", "4c", 0.2727, 0.25, 0.2807], ["Sr", "4c", 0.355, 0.25, 0.9918], ["Al", "4c", 0.0675, 0.25, 0.7039], ["Sb", "4c", 0.0345, 0.25, 0.3451], ["Sb", "4c", 0.1082, 0.25, 0.8856], ["Sb", "4c", 0.2467, 0.25, 0.619]], "relaxed_in": "r²SCAN+rVV10", "starting_structure": "a guess, made by putting other elements into another crystal's structure, and relaxing or resizing it with learned potentials"}, "ground_state": {"method": "r²SCAN+rVV10", "program": "our DFT code", "energy_above_hull_meV_per_atom": 12, "magnetic_order": "none"}, "notes_on_the_results": {"notes": ["The remaining notes are on the crystal's structure and ground state.", "The crystal lies 12 meV per atom above another structure of this formula, one from the Materials Project in space group Cmce.", "The ground state's band edges weren't searched for again with spin–orbit coupling, so its gap with that may be too wide."]}, "run_times": {"this_property": ["Our DFT code, r²SCAN+rVV10 single point with Bader charges (28 atoms, 60 k-points): 35 s on 16 vCPUs (AMD EPYC)."]}}